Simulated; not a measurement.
{"formula": "HgGa4As4Se", "space_group": "R3m", "property": "Seebeck coefficient against doping and temperature", "of": {"carriers": "holes"}, "method": {"name": "Boltzmann equation at a constant relaxation time, on HSE06's bands with spin–orbit coupling, as our own script fitted them to its levels and r²SCAN's", "program": "The DFT code and BoltzTraP2 26.3.1", "known_error": "In our tests on 16 doped crystals with gaps under 1 eV in r²SCAN, it missed 66 measured coefficients by 20 μV/K in the median, and nine in ten by under 70. Our checks add no k-points between the lines that a note describes, so a value can occasionally be off by several times what they show, above all where many bands cross near an edge, as in a supercell."}, "notes": ["Each mass is that of one parabolic band with as many holes and the same conductivity or Seebeck coefficient.", "The values without an axis are for grains of all orientations side by side.", "While one sign of carrier conducts, the coefficient depends on how the relaxation time changes with energy, and not on its length. The second set of values has scattering in proportion to the density of states, which in doped crystals missed measurements by more, nearly always falling short, and sometimes had the wrong sign.", "Doping only moves the Fermi level in the static crystal's bands, which is crude at 10²¹ per cm³. Phonon drag and polarons are left out, and whether the crystal can be so doped or so heated isn't calculated.", "The remaining notes are on the crystal's structure and ground state.", "Without spin–orbit coupling, a narrow gap in r²SCAN+rVV10 of a compound of Sb, Te, Hg or Tl can be too wide as well as too narrow.", "With spin–orbit coupling a gap in r²SCAN+rVV10 is usually too narrow, so it needn't be nearer the real one than the gap without."], "caution": "Some of these results are doubtful; see the notes after them.", "values": {"net_doping_per_cm3": [1e+18, 1e+19, 1e+20, 1e+21], "seebeck_coefficient_microvolt_per_K": {"300 K": [366, 196, 87, 38], "600 K": [509, 317, 157, 71], "900 K": [574, 395, 217, 101]}, "seebeck_coefficient_with_scattering_by_density_of_states_microvolt_per_K": {"300 K": [261, 90, 37, 21], "600 K": [393, 205, 73, 33], "900 K": [200, 278, 118, 46]}, "seebeck_coefficient_by_axis_microvolt_per_K": {"a": {"300 K": [363, 194, 85, 38], "600 K": [506, 314, 154, 69], "900 K": [575, 392, 214, 97]}, "c": {"300 K": [390, 211, 104, null], "600 K": [531, 338, 175, null], "900 K": [569, 418, 238, null]}}, "conductivity_over_relaxation_time_1e18_per_ohm_m_s": {"300 K": [0.076, 0.65, 4.3, 29], "600 K": [0.05, 0.48, 4.0, 29], "900 K": [0.041, 0.4, 3.6, 29]}, "conductivity_over_relaxation_time_by_axis_1e18_per_ohm_m_s": {"a": {"300 K": [0.1, 0.88, 5.8, 37], "600 K": [0.067, 0.64, 5.2, 37], "900 K": [0.054, 0.53, 4.7, 36]}, "c": {"300 K": [0.021, 0.2, 1.4, null], "600 K": [0.016, 0.16, 1.5, null], "900 K": [0.015, 0.15, 1.4, null]}}, "undoped_seebeck_coefficient_microvolt_per_K": {"600 K": -608, "900 K": -421}, "undoped_seebeck_coefficient_with_scattering_by_density_of_states_microvolt_per_K": {"600 K": -758, "900 K": -498}, "undoped_seebeck_coefficient_by_axis_microvolt_per_K": {"a": {"600 K": -541, "900 K": -375}, "c": {"600 K": -754, "900 K": -518}}, "undoped_conductivity_over_relaxation_time_1e18_per_ohm_m_s": {"600 K": 0.00039, "900 K": 0.014}, "undoped_conductivity_over_relaxation_time_by_axis_1e18_per_ohm_m_s": {"a": {"600 K": 0.0004, "900 K": 0.014}, "c": {"600 K": 0.00037, "900 K": 0.013}}, "undoped_carriers_of_each_sign_per_cm3": {"600 K": 890000000000000.0, "900 K": 3.7e+16}, "fermi_level_below_the_valence_band_top_eV": {"300 K": [-0.04, 0.03, 0.13, 0.41], "600 K": [-0.17, -0.04, 0.11, 0.4], "900 K": [-0.32, -0.14, 0.06, 0.38]}, "conductivity_mass_in_electron_masses": {"300 K": [0.37, 0.43, 0.65, 0.99], "600 K": [0.57, 0.59, 0.71, 0.98], "900 K": [0.7, 0.71, 0.78, 0.98]}, "seebeck_mass_in_electron_masses": {"300 K": [0.37, 0.43, 0.66, 1.3], "600 K": [0.56, 0.58, 0.7, 1.2], "900 K": [0.71, 0.72, 0.8, 1.2]}, "highest_power_factor_over_relaxation_time_1e10_W_per_m_K2_s": {"300 K": 4.2, "600 K": 15, "900 K": 29}, "doping_at_that_power_factor_per_cm3": {"300 K": 1e+21, "600 K": 1e+21, "900 K": 1e+21}, "seebeck_coefficient_at_that_power_factor_microvolt_per_K": {"300 K": 38, "600 K": 71, "900 K": 101}, "with_a_coefficient_of_at_least_100_microvolt_per_K": {"highest_power_factor_over_relaxation_time_1e10_W_per_m_K2_s": {"300 K": 3.3, "600 K": 11}, "doping_at_that_power_factor_per_cm3": {"300 K": 7e+19, "600 K": 3e+20}, "seebeck_coefficient_at_that_power_factor_microvolt_per_K": {"300 K": 101, "600 K": 101}}, "gap_of_these_bands_eV": 0.9}, "structure": {"cell": {"a": 4.026, "c": 50.365}, "sites": [["Hg", "3a", 0, 0, 0], ["Ga", "3a", 0, 0, 0.1949], ["Ga", "3a", 0, 0, 0.3992], ["Ga", "3a", 0, 0, 0.5925], ["Ga", "3a", 0, 0, 0.7971], ["As", "3a", 0, 0, 0.0503], ["As", "3a", 0, 0, 0.2436], ["As", "3a", 0, 0, 0.4479], ["As", "3a", 0, 0, 0.8457], ["Se", "3a", 0, 0, 0.6402]], "relaxed_in": "r²SCAN+rVV10", "starting_structure": "a calculated one, made by putting other elements into a structure from the Materials Project or the Crystallography Open Database and relaxing it with the learned potential PET-OMat"}, "ground_state": {"method": "r²SCAN+rVV10", "program": "dft", "energy_above_hull_meV_per_atom": 17, "magnetic_order": "none"}, "notes_on_the_results": {"notes": ["The bands are r²SCAN's, corrected by a fit to HSE06's own levels at 34 k-points. Near the edges the fit misses a point that is left out of it by about 3 meV, on average.", "The bands have a gap of 0.90 eV, against a gap of 0.47 eV in r²SCAN with spin–orbit coupling. HSE06 was made self-consistent on a thin k-mesh, which can widen a narrow gap by about 0.05 eV.", "The sums count the calculated bands' states within 1.2 eV of the band edges, with BoltzTraP2's limit on the Fermi function's argument (fd._FD_XMAX) set to 60. For the second set, our script finds the mean squared velocity at each energy in bins of 0.005 meV, on up to eight randomly shifted k-meshes.", "BoltzTraP2 interpolated the bands from 560 k-points that symmetry leaves distinct, and misses further points near the edges by about 1 meV. The crystal's lattice planes lie up to 16.8 Å apart, so each k-point near a band edge was put on a line of 16 across the zone, at right angles to those planes. As a check, the sums were repeated with lines of half as many, and with a Fourier series that is smoother from one line to the next, each time with other random shifts. That changes the given tables of Seebeck coefficients and conductivities by 3% or less, with a coefficient's size taken as at least 86 μV/K and at most 500. Any that it changes by over 5%, or doesn't give, is null, as is an axis's coefficient wherever its conductivity is. So is any mass or power factor that rests on one, or itself changes by over 10%, or whose best doping isn't settled.", "The undoped crystal's own electrons and holes change the coefficient by 10 μV/K or more up to 10¹⁸ per cm³ at 900 K, and the second set's often at heavier doping and lower temperature too. Those values hang on the gap, and on giving electrons and holes the same relaxation time.", "The undoped values hang on the gap, and the coefficient above all on the assumption that electrons and holes have the same relaxation time. At 600 and 900 K they hold only for a perfect crystal, since a real one's defects can outnumber so few carriers. At 300 K so few carriers cross the gap that they aren't given.", "The highest power factor is sought among the dopings of 10¹⁷ to 10²¹ per cm³ that give the coefficient the carriers' own sign, and leave the Fermi level within 0.5 eV of the gap. At 300, 600 and 900 K it is still rising at one of those limits. At 300 and 600 K its coefficient is under 100 μV/K in size, so the carriers' own conduction of heat would leave a poor thermoelectric."]}, "run_times": {"this_property": ["r²SCAN single point, 2 runs (10 atoms): 11 s (49 k-points) and 15 s (196 k-points) on 4 vCPUs (AMD EPYC).", "r²SCAN single point with band energies (10 atoms, 121 k-points, bands at 88 k-points): 20 s on 16 vCPUs (AMD EPYC).", "r²SCAN single point with band energies (10 atoms, 121 k-points, bands at 3 k-points): 15 s on 4 vCPUs (AMD EPYC).", "r²SCAN+SOC single point with band energies, 12 runs (10 atoms, 100 k-points): from 18 s (bands at 6 k-points) to 2.5 min (bands at 93 k-points) on 16 vCPUs, summing to 11 min.", "Gaussian-process model of a hybrid's correction to the bands, 3 runs: 1 to 2 s each on 4 vCPUs (AMD EPYC), summing to 5 s.", "HSE06+SOC single point with band energies, 2 runs (10 atoms, 16 k-points, light settings): 4.7 min (bands at 12 k-points) and 5.9 min (bands at 18 k-points) on 16 vCPUs (AMD EPYC).", "BoltzTraP2, band interpolation and Boltzmann transport, 3 runs (10 atoms, 24 bands): from 61 s (296 irreducible k-points) to 66 s (560 irreducible k-points) on 4 vCPUs (AMD EPYC), summing to 3.2 min.", "Together these used 6.1 vCPU-hours."]}}